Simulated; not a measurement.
{"formula": "Rb2CeBiSe4", "space_group": "P2/m", "property": "orbital make-up of the electronic states", "method": {"name": "r²SCAN+rVV10, with Löwdin's projections of the states", "program": "our DFT code", "known_error": "In our tests on 61 crystals, our DFT code and VASP agreed within 0.05 eV on a centre and 1 point on a share nine times in ten, but another choice of orbitals often changes a share by 10 to 60% of itself, and typically moves a centre by 0.1 eV, or by 0.3 for an early metal's d and 0.7 for a metal's p."}, "notes": ["Our DFT code projects the states on free atoms' orbitals, made orthogonal by Löwdin's method, and our own script averages over energy, so counts and shares are approximate.", "A shell's centre is the mean energy of the middle 80% of its filled states, over all its element's atoms, and its marks are the means around their 10% and 90% points. Its count includes its share of the bonds, so a formally empty shell has one too.", "Energies are from the valence-band top, and states are counted down to −12 eV, or −17 for Rb 4p, Ce 5d, Bi 6s, Bi 6p and Se 4p. A shell may have gaps between its marks, so its centre is a mean and needn't be a level. Weight in a distant band can pull a mark far out, and the centre too.", "The shares of the highest filled and the lowest empty state are means over any states that are degenerate with them. Those within 0.3 eV can differ, since a flatter band nearby can outweigh that state.", "The rest of the states lies in shells that aren't named, such as most elements' outer s, or in no orbital, as between the atoms. Most metals' empty p shells aren't projected on, so their neighbours' counts and shares take in part of that weight.", "The d shell of Ce is wide enough to take in part of the neighbours' states, so its weight in the filled states can be too high.", "The remaining notes are on the crystal's structure and ground state.", "r²SCAN leaves the 4f electron of trivalent Ce at the Fermi level, which can make an insulator a metal. A partly filled 4f shell has several states in r²SCAN, and a calculation can end in one that is up to 0.1 eV per atom above the lowest.", "The ground state leaves out spin–orbit coupling, which may narrow or close its gap.", "Beside the open 4f shell of trivalent Ce, Eu or Yb, the gap in r²SCAN+rVV10 usually opens at the 4f levels, and was 4 to 8 times too narrow in our tests on five oxides.", "r²SCAN+rVV10 can choose the wrong magnetic order, or give one to a crystal that really has none."], "caution": "The crystal's structure or ground state is in some doubt; see the notes after the results.", "structure": {"cell": {"a": 7.522, "b": 4.344, "c": 8.287, "beta": 107.57}, "sites": [["Rb", "1a", 0, 0, 0], ["Rb", "1e", 0.5, 0.5, 0], ["Ce", "1f", 0, 0.5, 0.5], ["Bi", "1g", 0.5, 0, 0.5], ["Se", "2m", 0.2365, 0, 0.7041], ["Se", "2n", 0.267, 0.5, 0.2956]], "relaxed_in": "r²SCAN+rVV10", "starting_structure": "a calculated one from the Alexandria database"}, "values": {"filled_shells": {"Rb 4p": {"electrons_per_atom": 6.0, "centre_eV": -11.82, "lower_mark_eV": -12.2, "upper_mark_eV": -11.6}, "Ce 5d": {"electrons_per_atom": 1.7, "centre_eV": null, "lower_mark_eV": null, "upper_mark_eV": -2.2}, "Ce 4f": {"electrons_per_atom": 1.2, "centre_eV": -0.26, "lower_mark_eV": -2.1, "upper_mark_eV": 0.0}, "Bi 6s": {"electrons_per_atom": 2.0, "centre_eV": -11.14, "lower_mark_eV": -14.0, "upper_mark_eV": -4.8}, "Bi 6p": {"electrons_per_atom": 2.2, "centre_eV": null, "lower_mark_eV": null, "upper_mark_eV": -3.4}, "Se 4p": {"electrons_per_atom": 4.8, "centre_eV": -2.71, "lower_mark_eV": -4.3, "upper_mark_eV": -1.9}}, "shares_within_0.3_eV_of_the_valence_band_top_percent": {"Ce 4f": 99}, "shares_within_0.3_eV_of_the_conduction_band_bottom_percent": {"Bi 6p": 51, "Se 4p": 18, "Ce 4f": 11, "Ce 5d": 2, "the rest": 18}, "shares_of_the_highest_filled_state_percent": {"Ce 4f": 100}, "shares_of_the_lowest_empty_state_percent": {"Bi 6p": 56, "Se 4p": 16, "Ce 4f": 7, "the rest": 22}}, "ground_state": {"method": "r²SCAN+rVV10", "program": "our DFT code", "energy_above_hull_meV_per_atom": 0, "magnetic_order": "antiferromagnetic", "kind_of_order_is_decided_in_this_method": false}, "notes_on_the_results": {"notes": ["Part of Ce 5d lies far down, among the s bands, which pull its lower mark down to −12.4 eV, and can pull its centre too, which comes out at −3.91 eV, so neither is given as a value.", "Part of Bi 6p lies far down, among the s bands, which pull its lower mark down to −10.7 eV, and can pull its centre too, which comes out at −4.60 eV, so neither is given as a value.", "The highest energy at which Rb 4p holds most of the states is −11.39 eV, and the next band begins 0.05 eV above that.", "These states are calculated without spin–orbit coupling, which would split Bi 6p, Ce 4f, Rb 4p and Se 4p, and could mix or swap the make-up of the band edges.", "The remaining notes are on the crystal's structure and ground state.", "The magnetic order is undecided, since the states that were compared may fill their orbitals differently."]}, "run_times": {"this_property": ["Our DFT code, r²SCAN+rVV10 single point with density of states, 2 runs (16 atoms, 416-point k-mesh for the density of states, spin-polarised): 4.7 min (180 k-points) and 7.5 min (84 k-points) on 16 vCPUs."]}}